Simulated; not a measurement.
{"material": "amorphous Al₅₀Hf₅₀ oxynitride with 14% N", "family": "amorphous high-κ oxides", "design": {"base": "Hf", "second": "Al", "second_percent": 50, "third": null, "third_percent": 0, "fourth": null, "fourth_percent": 0, "nitrogen": 14}, "nominal_atomic_percent": {"Al": 18.97, "Hf": 18.97, "N": 8.69, "O": 53.37}, "method": "The learned potential PET-MAD-S 1.6 cooled 6 melts of about 99 atoms (starting temperature 4000 to 4500 K) at 89 to 99 K/ps, with its pressure corrected to DFT's, to 45% of their starting temperature, and then to 300 K in a few ps. r²SCAN+rVV10 then relaxed each glass's atoms and volume at 0 K. Springs kept the hot anions from pairing. So fast a quench leaves more disorder than a real glass has, and the composition may really crystallise or unmix. VASP then calculated the cells in r²SCAN+rVV10 at one k-point, without spin. A cell counts as relaxed if no force is over 0.15 eV/Å. A learned potential proposes how the ions follow a strain or a field, and directions in which it slides are pinned. That can leave one cell's modulus a fifth too high. The moduli are Voigt's averages, an upper bound. Neighbours are counted within 1.32 times the cation's usual distance to its three nearest anions, and their means are over the cations. The mean bond length averages each kind of bond's median. The formation energy is from the elements' crystals and molecules, whose runs had their own cutoff and k-meshes, with no correction. The electrons' responses are plain r²SCAN's. The spectrum is of independent electrons on a finer mesh, with the empty bands raised by HSE06's shift. Tauc's line is fitted where α is 30,000 to 200,000 per cm, and no gap is given where it ends well below the cells' lowest transitions. The index is at 633 nm, from ε∞ in a finite field, with that spectrum's dispersion.", "check_against_measurements": {"summary": "Against measurements on dense films and bulk glasses of oxides and oxynitrides, this method's mean error, and its root-mean-square error in a change, were: density 1% low and 5% (45 cases); Young's modulus 18% low and 21% (29 cases); index 1% high and 3% (34 cases); dielectric constant κ 3% low and 37% (76 cases); Tauc gap 13% low and 23% (31 cases, and 1 with no value). Over amorphous materials of all sorts, they were 1% high and 2% for 50 bond lengths, and 1% high and 13% for 53 coordination numbers. No formation energy or thermal conductivity was compared.", "properties": {"density": {"bar": "met", "least_change_taken_as_resolved": "12%"}, "Young's modulus": {"bar": "missed, with an error in a change of 21% (23% among films), against a bar of 11% and 64% for predicting no change", "least_change_taken_as_resolved": "26%"}, "refractive index": {"bar": "missed, with an error in a change of 4.1% among films, against a bar of 3.5% and 19% for predicting no change", "least_change_taken_as_resolved": "7%"}, "dielectric constant κ": {"bar": "missed, with an error in a change of 37% (45% among films), against a bar of 15% and 90% for predicting no change", "least_change_taken_as_resolved": "57%"}, "Tauc gap": {"bar": "missed, with an error in a change of 23%, against a bar of 9% and 39% for predicting no change", "least_change_taken_as_resolved": "26%"}, "mean bond length": {"bar": "missed, with an error in a change of 2.7% among films, against a bar of 2% and 22% for predicting no change", "least_change_taken_as_resolved": "4%"}, "mean coordination number": {"bar": "missed, with an error in a change of 13% (15% among films), against a bar of 10% and 69% for predicting no change", "least_change_taken_as_resolved": "17%"}}}, "density_g_per_cm3": {"mean": 7.039, "standard_error": 0.084, "cells": 6}, "youngs_modulus_gpa": {"mean": 168.787, "standard_error": 4.234, "cells": 6}, "refractive_index": {"mean": 2.008, "standard_error": 0.013, "cells": 4}, "static_dielectric_constant": {"mean": 14.849, "standard_error": 0.61, "cells": 4}, "tauc_gap_ev": {"mean": 4.576, "standard_error": 0.103, "cells": 4}, "mean_coordination": {"mean": 5.444, "standard_error": 0.039, "cells": 6}, "mean_bond_length_angstrom": {"mean": 1.996, "standard_error": 0.003, "cells": 6}, "formation_energy_ev_per_atom": {"mean": -3.188, "standard_error": 0.004, "cells": 6}, "reuss_lower_bound_on_youngs_modulus_gpa": 155.583, "neighbours": {"Al": {"N": {"number": 0.679, "median_distance_angstrom": 1.885}, "O": {"number": 3.964, "median_distance_angstrom": 1.819}}, "Hf": {"N": {"number": 1.097, "median_distance_angstrom": 2.126}, "O": {"number": 5.142, "median_distance_angstrom": 2.119}}, "N": {"Al": {"number": 1.462, "median_distance_angstrom": 1.885}, "Hf": {"number": 2.385, "median_distance_angstrom": 2.126}}, "O": {"Al": {"number": 1.405, "median_distance_angstrom": 1.819}, "Hf": {"number": 1.839, "median_distance_angstrom": 2.119}}}, "spectrum": {"note": "Near and below the gap it includes the defect states that so fast a quench leaves.", "photon_energy_ev": [3.6, 4.1, 4.6, 5.1, 5.6, 6.1, 6.6, 7.1, 7.6], "epsilon_2": [0.0, 0.006, 0.032, 0.273, 0.856, 1.714, 2.387, 3.009, 3.576]}, "notes_on_the_results": {"remarks": ["HSE06's highest filled and lowest empty levels at Γ, which may be a defect's, lie 4.39, 4.41, 3.99, 4.69 eV apart in the cells. It puts the six levels on each side of the gap 0.96 eV further apart, on average, than r²SCAN does.", "Tauc's line is fitted to the cells' mean r²SCAN spectrum of independent electrons, raised by that much, where α is 30,000 to 200,000 cm⁻¹. α first reaches 10,000 cm⁻¹ at 4.75 eV and 100,000 cm⁻¹ at 5.60 eV.", "The cells' own indices are 2.024, 1.996, 1.977, 2.035, and those cells' mean density is 6.996 g/cm³."]}, "run_times": ["melt and quench on the learned potential PET-MAD-S 1.6 (with VASP's single points, to correct its pressure), 6 runs (95 to 100 atoms): 3,205 to 7,078 s each on 4 vCPUs (AMD EPYC, Intel Xeon).", "r²SCAN+rVV10 relaxation in VASP, 6 runs (95 to 100 atoms): 270 to 434 s each on 16 vCPUs (AMD EPYC, Intel Xeon).", "r²SCAN response to a field in VASP, 4 runs (98 to 100 atoms): 743 to 1,526 s each on 16 vCPUs (AMD EPYC, Intel Xeon).", "r²SCAN+rVV10 force constants in VASP, 4 runs (98 to 100 atoms): 282 to 608 s each on 16 vCPUs (AMD EPYC, Intel Xeon).", "r²SCAN+rVV10 elastic constants in VASP, 6 runs (95 to 100 atoms): 812 to 1,245 s each on 16 vCPUs (AMD EPYC, Intel Xeon).", "HSE06 levels in VASP, 4 runs (98 to 100 atoms): 133 to 261 s each on 16 vCPUs (AMD EPYC, Intel Xeon).", "r²SCAN optical spectrum in VASP, 4 runs (98 to 100 atoms): 331 to 812 s each on 16 vCPUs (AMD EPYC, Intel Xeon)."]}